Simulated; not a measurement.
{"formula": "LiAgThSe3", "space_group": "Cmcm", "property": "refractive index and optical absorption", "method": {"name": "r²SCAN+rVV10 by independent particles, moved to HSE06's gap, without excitons, local fields, phonons or spin–orbit coupling", "program": "dft", "known_error": "In our tests on 54 crystals with direct gaps over 1.2 eV, it missed the refractive index measured below the gap by 3% on average, while Abbe numbers were about a quarter too high, and absorption near the edge was often only half the measured."}, "notes": ["Local fields would lower the index and the absorption most for light polarised perpendicular to its layers. In our tests on four layered semiconductors, that index less the one within the layers was 0.2 to 0.6 too high, so a large birefringence may be half the real one, and a small one many times too small or of the wrong sign.", "The onsets share the error of HSE06's gap. In our tests on 80 compounds of Cu or Ag, HSE06 missed the measured gap by 0.35 eV on average, and was usually too narrow.", "Coordinates of k are in the reciprocal axes of the conventional cell.", "The remaining notes are on the crystal's structure and ground state.", "r²SCAN+rVV10 puts Cu's and Ag's filled d levels too high, so such a compound's gap is typically 0.6 to 1.1 eV too narrow, and can close."], "structure": {"cell": {"a": 4.193, "b": 13.064, "c": 10.99}, "sites": [["Li", "4c", 0, 0.2579, 0.25], ["Ag", "4c", 0, 0.5254, 0.25], ["Th", "4a", 0, 0, 0], ["Se", "4c", 0, 0.9003, 0.25], ["Se", "8f", 0, 0.3553, 0.563]], "relaxed_in": "r²SCAN+rVV10", "starting_structure": "a calculated one from the Open Quantum Materials Database"}, "values": {"refractive_index_at_long_wavelengths": 2.64, "electronic_permittivity": 6.98, "refractive_index_at_589_nm": 2.89, "refractive_index_at_589_nm_by_polarisation": {"along a": 2.96, "along b": 2.82, "along c": 2.88}, "birefringence_at_long_wavelengths": 0.123, "birefringence_at_589_nm": 0.139, "abbe_number": null, "onset_of_direct_absorption_at_1_per_μm_eV": 2.8, "onset_above_band_gap_eV": 0.38, "onset_of_direct_absorption_at_10_per_μm_eV": 3.22, "direct_absorption_at_589_nm_per_μm": 0, "efficiency_of_an_ideal_solar_cell_0.5_μm_thick_by_direct_absorption_percent": 6.4}, "ground_state": {"method": "r²SCAN+rVV10", "program": "dft", "energy_above_hull_meV_per_atom": 88, "magnetic_order": "none"}, "notes_on_the_results": {"notes": ["Every transition is moved up by 0.35 eV, which makes the least direct gap 2.66 eV, as in HSE06. The band gap in HSE06 is 2.41 eV, and without phonons nothing is absorbed between the two.", "The transition across r²SCAN+rVV10's least direct gap, at the zone-boundary point k = (0, 1, 0), is weak: its Kane energy 2|p|²/m is 0.29 eV, as a mean over polarisations (0.86 along a, 0.00 along b and 0.00 along c). The first transition at that point whose mean Kane energy is 1 eV or more lies 0.93 eV higher.", "Some polarisation reaches 1 per μm at 2.72 eV, and at 2.98 eV all of them do, a spread of 0.26 eV. By axis, it is first reached at 2.72 eV along a, 2.79 eV along b and 2.98 eV along c.", "Up to 10 eV, the mean ε₂, smoothed by 0.1 eV, has peaks of 12 at 4.0 eV and 7.3 at 5.9 eV.", "The mean index rises by 0.2455 from 656 to 486 nm, for an Abbe number of 7.7, which doesn't count, since the crystal absorbs at or near those wavelengths.", "Sunlight (AM1.5G) offers 7.3 mA/cm² above the band gap of 2.41 eV, of which a film 500 nm thick on a mirror, with no reflection at its front, absorbs 3.3 by direct transitions. With only the radiative loss of a perfect absorber with that gap, a film's efficiency would be 6.4%.", "Spin–orbit coupling, which is left out, narrows the band gap by 0.05 eV, but hardly changes the least direct one."]}, "run_times": {"this_property": ["HSE06 single point with band energies (12 atoms, 48 k-points, bands at 1 k-point): 52 s on 16 vCPUs (Intel Xeon).", "r²SCAN+rVV10 single point with independent-particle optics (12 atoms, 81 k-points, 162 bands, k·p interpolation between the k-points): 2.0 min on 4 vCPUs (Intel Xeon).", "r²SCAN+rVV10 single point with independent-particle optics (12 atoms, 81 k-points, 1 k-point for the optics, 46 empty bands): 49 s on 4 vCPUs (Intel Xeon).", "Together these used 25 vCPU-minutes."]}}